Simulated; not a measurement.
{"formula": "Fe2BiO", "space_group": "I4_1/amd", "property": "phonon-limited electrical resistivity", "method": {"name": "An attempt at harmonic phonons and their coupling to each spin's electrons by linear response in PBEsol, without spin–orbit coupling", "program": "dft", "known_error": "It leaves out magnons and disorder of the spins, and in our tests it gave 0.24 to 0.79 times the measured resistivities of seven magnets that are ordered at 300 K, and Fe's current a polarisation of 21%, against 77% measured in a film (arXiv:2412.20531)."}, "notes": ["It's in PBEsol since we don't run r²SCAN's linear response on magnets.", "The remaining notes are on the crystal's structure and ground state.", "r²SCAN can give a metal moments that are too large, or that the real one lacks, and can choose the wrong order."], "values": {"resistivity_300K_microohm_cm": null}, "structure": {"origin_choice": 2, "cell": {"a": 4.951, "c": 11.571}, "sites": [["Fe", "8c", 0, 0, 0], ["Bi", "4b", 0, 0.25, 0.375], ["O", "4a", 0, 0.75, 0.125]], "relaxed_in": "r²SCAN", "starting_structure": "a calculated one from the Alexandria database"}, "ground_state": {"method": "r²SCAN", "program": "dft", "energy_above_hull_meV_per_atom": 403, "magnetic_order": "antiferromagnetic"}, "notes_on_the_results": {"notes": ["No value is given. In PBEsol it has an imaginary harmonic phonon, of 9.1i meV at Γ. In this magnetic order the crystal may distort, or be held by its atoms' own motion, or the functional may be wrong. Over the two modes of that frequency, O has 51% of the atoms' mean square displacement and Fe 48%. That displacement is 82% in the plane of a and b and 18% along c. Of the mean square motion between O and its nearest neighbours (Fe), nearly all is across the bonds. The run stops at the first phonon past about 2.5i meV, so any that it hadn't reached may be more strongly imaginary. For the linear response, the crystal was first relaxed again in PBEsol, where its volume is 10.4% smaller and its cell's proportions change by 4%. The moments within its atoms' spheres are 27% below the ground state's."]}, "run_times": {"this_property": ["PBEsol single point, 2 runs (8 atoms, spin-polarised): 6 s (75 k-points) and 23 s (864 k-points) on 4 vCPUs (AMD EPYC).", "PBEsol relaxation (8 atoms, 256 k-points, spin-polarised, 6 steps): 12 s on 16 vCPUs (AMD EPYC).", "PBEsol DFPT electron–phonon coupling with its ground state and Boltzmann resistivity, stopped early after an imaginary phonon (8 atoms, 243 k-points, 9-point q-mesh, spin-polarised): 1.7 min on 60 vCPUs (Intel Xeon).", "Together these used 1.8 vCPU-hours."]}}